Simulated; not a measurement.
{"formula": "Ti3Mo2In", "space_group": "P4/mmm", "property": "Bader charges", "method": {"name": "r²SCAN, with Bader's analysis of the density", "program": "our DFT code", "known_error": "In our tests on over 100 crystals, our DFT code's and VASP's mean charges of an element differed by 0.01 e in the median, and by about 0.3 e at most, in perchlorates, where our DFT code's match a calculation with all the electrons."}, "notes": ["Sites are numbered by element in the order of the structure's list, and are given only where an element's atoms differ by 0.05 e or more.", "A Bader charge is not an oxidation state: in a salt it's usually smaller, and in an alloy it also counts how the atoms share the space.", "Our own script averages the atoms' charges, and gives any maximum of the density on a bond between two like atoms of a non-metal or metalloid to those atoms.", "Electrons between the atoms, as in an electride, count as an atom's unless the density has a maximum there."], "structure": {"cell": {"a": 3.255, "c": 9.588}, "sites": [["Ti", "1a", 0, 0, 0], ["Ti", "2g", 0, 0, 0.3042], ["Mo", "2h", 0.5, 0.5, 0.1653], ["In", "1d", 0.5, 0.5, 0.5]], "relaxed_in": "r²SCAN", "starting_structure": "a calculated one from the Alexandria database"}, "values": {"mean_charges_e": {"Ti": 1.09, "Mo": -1.22, "In": -0.82}, "charges_of_unlike_sites_e": {"Ti1": 1.15, "Ti2": 1.05}, "mean_basin_volumes_Å3": {"Ti": 11.2, "Mo": 21.9, "In": 24.2}}, "ground_state": {"method": "r²SCAN", "program": "our DFT code", "energy_above_hull_meV_per_atom": 39, "magnetic_order": "none"}, "run_times": {"this_property": ["Our DFT code, r²SCAN single point with Bader charges (6 atoms, 864 k-points): 23 s on 4 vCPUs (AMD EPYC)."]}}